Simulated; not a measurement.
{"formula": "Pt3AgP", "space_group": "C2/m", "property": "plasma frequency and Fermi velocity", "method": {"name": "r²SCAN", "program": "The DFT code and BoltzTraP2 26.3.1", "known_error": "In our tests on 28 metals, its plasma frequencies missed the measured ones by 13% in the median and were mostly too high, most of all in the magnets Fe and FeSn, at 1.7 and 2.6 times the measured."}, "notes": ["BoltzTraP2 interpolated the bands from 974 irreducible k-points. The sums over the Fermi surface are at 300 K, without spin–orbit coupling. The plasma frequency is Drude's, unscreened. All electrons are taken to have one mean free path λ, which isn't calculated. Correlations that make electrons heavier are left out."], "structure": {"cell": {"a": 11.559, "b": 5.671, "c": 5.338, "beta": 107.69}, "sites": [["Pt", "4i", 0.0292, 0, 0.2706], ["Pt", "8j", 0.1957, 0.241, 0.7103], ["Ag", "4i", 0.4551, 0, 0.7225], ["P", "4i", 0.1647, 0, 0.0416]], "relaxed_in": "r²SCAN", "starting_structure": "a calculated one from the Alexandria database"}, "values": {"plasma_frequency_eV": 4.25, "rms_fermi_velocity_1e5_m_per_s": 6.02, "resistivity_times_mean_free_path_1e-16_ohm_m2": 17.7, "lowest_plasma_frequency_eV": 3.81, "highest_plasma_frequency_eV": 4.8, "resistivity_times_mean_free_path_along_best_axis_1e-16_ohm_m2": 13.6, "resistivity_times_mean_free_path_along_worst_axis_1e-16_ohm_m2": 21.3}, "ground_state": {"method": "r²SCAN", "program": "dft", "energy_above_hull_meV_per_atom": 28, "magnetic_order": "none"}, "notes_on_the_results": {"notes": ["The plasma frequency is 4.80 eV at 3° from a, 4.08 along b and 3.81 at 3° from the normal to the ab plane, with a root mean square of 4.25. On their own k-mesh, these sums have 0.32 states per eV and atom at the Fermi level.", "The resistivity times λ is 13.6 × 10⁻¹⁶ Ω m² at 2° from a, 20.3 at 2° from the normal to the ab plane and 21.3 along b, with a harmonic mean of 17.7."]}, "run_times": {"this_property": ["r²SCAN single point with band energies, 5 runs (10 atoms, 270 k-points): from 11 s (bands at 137 k-points) to 42 s (bands at 974 k-points) on 16 vCPUs, summing to 1.7 min.", "BoltzTraP2, band interpolation and Boltzmann transport, 3 runs (10 atoms, 6 bands): from 6 s (137 irreducible k-points) to 9 s (974 irreducible k-points) on 4 vCPUs (AMD EPYC), summing to 22 s.", "Together these used 28 vCPU-minutes."]}}